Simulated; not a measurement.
{"formula": "SrZnAsF", "space_group": "P4/nmm", "property": "point defect", "of": {"defect": "As on F's site"}, "method": {"name": "r²SCAN supercell at one k-point, searched from several starting structures in PBEsol, corrected for its size, and set against HSE06's band edges", "program": "VASP 6.6.1, with our DFT code for the band edges and the permittivity, and pydefect 0.10.1 for the correction", "known_error": "This sort of defect wasn't checked systematically, but donors' levels deeper than 0.1 eV were 0.4 eV from measured ones on average, and anion vacancies' 0.6 eV, and localised holes were up to 0.8 eV too deep; formation energies were 0.5 eV off for Schottky and Frenkel pairs, nearly all in halides, and a like calculation of neutral oxygen vacancies was 0.8 eV off."}, "notes": ["Charges from +2 to −2 were calculated, in a supercell of 64 atoms whose images lie 11.6 Å apart. There, at one mean-value k-point, away from Γ, VASP relaxed 21 defect structures with PBEsol, and then, with r²SCAN, the best at each charge that the defect held. A relaxation stops, often at its first step in the second functional, once it is predicted to gain under 4 meV more in the first or 8 meV in the second, and that gain is counted. One that runs out of steps may have up to 50 meV left. The size correction (after Kumagai and Oba) uses a static permittivity of 13.1 to 17.0 by axis.", "F₂ is taken as no richer than at 1000 K and 1 bar, and all else is at 0 K."], "caution": "Some of these results are doubtful; see the notes after them.", "structure": {"origin_choice": 2, "cell": {"a": 4.099, "c": 9.124}, "sites": [["Sr", "2c", 0.25, 0.25, 0.3468], ["Zn", "2a", 0.75, 0.25, 0], ["As", "2c", 0.25, 0.25, 0.8318], ["F", "2b", 0.75, 0.25, 0.5]], "relaxed_in": "r²SCAN", "starting_structure": "a calculated one from the Materials Project"}, "values": {"host_band_gap_eV": 1.5, "stable_charges": [2, 1, 0, -1], "transition_levels": [{"charges": "+2/+1", "above_valence_band_eV": 0.51, "below_conduction_band_eV": 0.99}, {"charges": "+1/0", "above_valence_band_eV": 0.58, "below_conduction_band_eV": 0.93}, {"charges": "0/-1", "above_valence_band_eV": null, "below_conduction_band_eV": null}], "formation_energy_with_fermi_level_at_valence_band_top_eV": {"+2": 2.76, "+1": 3.27, "0": 3.85, "-1": 5.16}, "formation_energy_with_fermi_level_in_mid_gap_eV": 3.85, "growth_for_these_energies": {"favours_the_defect": "most", "chemical_potentials_from_elements_at_0_K_eV": {"As": -0.14, "F": -5.18}, "in_equilibrium_with": ["solid SrZn₂As₂ from the Materials Project", "solid Sr₃As₄ from the Materials Project", "solid SrAs₃ from the Materials Project"]}, "opposite_growth": {"chemical_potentials_from_elements_at_0_K_eV": {"As": -0.55, "F": -4.8}, "in_equilibrium_with": ["elemental Zn", "solid SrF₂ from the Materials Project"], "adds_to_formation_energy_eV": 0.79}, "unpaired_electrons": {"+2": 0, "+1": 1, "0": 0, "-1": 1}, "capture_of_a_carrier": {"charge_before": 1, "captures": "electron", "zero_phonon_line_eV": 0.93, "relaxation_energy_eV": 0.38, "mean_phonon_energy_meV": 20, "huang_rhys_factor": 19.3, "classical_barrier_to_nonradiative_capture_eV": 0.19, "emission_peak_if_radiative_eV": 0.54, "emission_width_at_300_K_eV": 0.34}}, "ground_state": {"method": "r²SCAN", "program": "our DFT code", "energy_above_hull_meV_per_atom": 0, "magnetic_order": "none"}, "notes_on_the_results": {"notes": ["Aligned by the mean electrostatic potential, HSE06's valence-band top lies 0.22 eV below r²SCAN's, and its conduction-band bottom 0.21 eV above r²SCAN's, whose gap is 1.07 eV with the supercell's settings. Unless it is said below, a deep level stays put while those edges move, so its depth changes by that edge's shift.", "The level (0/−1) isn't settled, since if the localised hole comes out too deep, it comes out too near the valence band. The crossing (0/−2) doesn't depend on that, and lies 1.49 eV above the valence-band top.", "At a charge of −2, it has 4 Sr at 2.72 to 2.82 Å, 1 As at 2.85 Å and 4 F at 3.08 to 3.23 Å, where F had 4 Sr at 2.48 Å and 4 F at 2.90 Å, and lies 0.4 Å off the site. At a charge of 0, it has 1 Zn at 2.35 Å, 2 As at 2.65 Å and 2 Sr at 2.78 to 2.82 Å, where F had 4 Sr at 2.48 Å and 4 F at 2.90 Å (of which 2 Sr are now 4.06 Å away and 4 F are now 3.67 Å away), and lies 2.2 Å off the site. At a charge of +1, with one unpaired electron and 59% of the atoms' spin on three As, it has 1 Zn at 2.54 Å, 2 As at 2.56 Å and 2 Sr at 2.78 to 2.82 Å, where F had 4 Sr at 2.48 Å and 4 F at 2.90 Å (of which 2 Sr are now 3.85 Å away and 4 F are now 3.53 Å away), and lies 2.0 Å off the site, and 2 Sr atoms have moved 0.7 Å away from the defect's site. At a charge of +2, it has 2 As at 2.45 Å and 2 Sr at 2.76 to 2.80 Å, where F had 4 Sr at 2.48 Å and 4 F at 2.90 Å (of which 2 Sr are now 3.53 Å away and 4 F are now 3.34 to 3.36 Å away), and lies 1.6 Å off the site, and 2 Sr atoms have moved 0.7 Å away from the defect's site. At a charge of −1 the defect has the localised hole. 55% of its orbital is on one As, with 16% in all on two Sr nearby. The As's 4 bonds to Sr, of 2.72 to 2.82 Å, change by between −0.04 and +0.02 Å. The As moves 0.20 Å relative to those neighbours. Farther out, one As at 2.85 Å moves most, by 0.37 Å outwards.", "At a charge of +1 the defect can capture an electron from the conduction-band bottom, which frees 0.93 eV. The atoms then move, by 3.6 amu^½ Å in mass-weighted distance, and give 0.38 eV to phonons, so the emission peaks at 0.54 eV. Of that relaxation, 0.13 eV is the correction for the cell's size, mostly for the ions' polarisation beyond it. The motion and its forces are only those within the cell. By the forces that set off that motion, the phonons' mean energy is 20 meV, and so the Huang–Rhys factor is 19. That makes the band 0.21 eV wide at half its height in the cold, and 0.34 eV at 300 K. The two states' parabolas cross 0.19 eV up, which is the classical barrier to capture without light. Any error in HSE06's gap passes into these energies. Stiff modes rule the phonons' mean energy, so the Huang–Rhys factor is a lower bound. In our tests in GaN, this method's emission peaks were 0.15 to 0.9 eV too low.", "Not every starting structure settled in the search for a distortion that traps a hole at a charge of −2, so a lower state at a charge of −1 may have been missed.", "These numbers aren't settled, and are only for information. With the Fermi level at the valence-band top, the formation energy came out at 6.82 eV at a charge of −2. Counted from the valence-band top, the runs put the level (0/−1) at 1.32 eV.", "The charge +1 is stable by only 0.03 eV, which is within this method's error, so it may not be stable at all. At a charge of 0 and +1 it has moved so far that it is really an interstitial beside a vacancy. Only the nearest neighbours are listed, so longer bonds may be left out.", "The remaining notes are on the crystal's structure and ground state.", "At its size, the gap in r²SCAN is typically 20 to 40% too narrow, by our tests, and can be under half the real one."]}, "run_times": {"this_property": ["Our DFT code, r²SCAN single point (8 atoms, 64 k-points): 6 s on 4 vCPUs (AMD EPYC).", "Our DFT code, HSE06 single point (8 atoms, 147 k-points): 24 s on 16 vCPUs (AMD EPYC).", "Our DFT code, r²SCAN single point with band energies (8 atoms, 128 k-points, bands at 4 k-points): 12 s on 4 vCPUs (Intel Xeon).", "Our DFT code, r²SCAN DFPT Γ-point phonons, permittivity and Born charges with their ground state (8 atoms, 144 k-points, 1,152-point k-mesh for the density and further k-points of its own for the field's response): 74 s on 16 vCPUs (AMD EPYC).", "pydefect, finite-size charge corrections, 31 runs: 2 to 6 s each on 4 vCPUs, summing to 79 s.", "Its runs, timed or not, include those on the perfect crystal, and any on an element, but not those behind its hull of competing phases."]}}